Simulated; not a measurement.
{"fragment": "CH2C(O)O", "formula": "C2H2O2", "face": "Ru(10-15)", "about": "Part of a network of reactions for the thermal atomic layer deposition of Ru on itself. The slab was cut from the crystal at rev-vdW-DF2's lattice (a = 2.711, c = 4.276 Å), and is 7.2 Å thick, with its lowest 50% of atoms held. It has narrow (0001) terraces, between steps of both close-packed sorts. In rev-vdW-DF2's tests of this slab with Cl, CO and an adatom, a finer k-mesh than the energies' moved an energy of adsorption by up to 0.01 eV (0.6%), a wider cell (where the site was the same) by 0.01 eV (0.6%), and more held layers by 0.13 eV (7.0%), where the percentages are of those energies' mean size.", "method": "Plane-wave PAW DFT. rev-vdW-DF2 made the structures and vibrations, from starts that learned potentials proposed, and r²SCAN+rVV10, optB88-vdW and RPBE are single points on those structures. optB88-vdW is close kin to rev-vdW-DF2, so their agreement shows little, and RPBE has no dispersion, so it binds large fragments too weakly. A star marks what is adsorbed. Each fragment is alone in its cell on a clean face, where a film that grows is crowded and rough. Energies are electronic, with no zero-point energy unless they say so. The slab is Ru80, with its lowest 40 atoms held, in a cell of 1.35 nm² by 22.5 Å, with a dipole correction. Its k-mesh is 2×2 shifted for structures and 3×3 for energies, which are extrapolated from a Gaussian smearing of 0.2 eV. Each energy had a search for lower electronic states. rev-vdW-DF2's also tested for a magnet, and the other methods have spin only where it found one. Free molecules and solids were relaxed in rev-vdW-DF2 too, in cells and meshes of their own, and each method has one cutoff for them and the slab. Atoms count as bonded within 1.22 times the sum of their covalent radii plus 0.1 Å, and hollows of different stacking aren't told apart. Wavenumbers are with the slab held still, so by the reduced mass the stretch of a bond to one of its atoms is too low, by up to about half where that atom is much the lighter.", "search": "The learned potential PET-MAD relaxed 112 starts, which were made by docking it at random sites. It then tried 64 changes to the lowest. Another learned potential relaxed 144 more starts. DFT relaxed 5 of the proposed structures.", "known_errors": ["Against 9 binding energies of H, O and small molecules on Ru, Rh and Ir, derived from measurements, the mean absolute error was 0.33 eV (29% of the mean size) in rev-vdW-DF2, 0.49 (43%) in r²SCAN+rVV10, 0.33 (29%) in optB88-vdW and 0.29 (25%) in RPBE. In rev-vdW-DF2, all of them were too strong. RPBE's error is mostly that of NH₃ and two alkanes, which it binds too weakly or not at all. In rev-vdW-DF2, 7 differences between them of over 0.2 eV (0.61 on average) were 25% off, and 100% had the right sign. So rev-vdW-DF2 missed our pass mark (0.2 eV and 25%, with differences under 50% off and 85% right in sign). Trends between faces are barely tested. No measured case had a halogen, a precursor or a large ligand, or was on Mo or a compound.", "A random 75 early fragments were searched again, about three times as hard and from another seed. In rev-vdW-DF2 that found a state over 0.1 eV lower (3% of a mean formation energy) in 6 of them, by at most 0.8 eV. The larger ones among them had had about 50 to 65 starts on PET-MAD, where later ones have 112."], "formation_energy_eV": {"reaction": "2 CH4(g) + 2 H2O(g) → CH2C(O)O* + 5 H2(g)", "rev-vdW-DF2": 1.13, "r²SCAN+rVV10": 1.22, "optB88-vdW": 1.05, "RPBE": 2.43, "range": "1.38 eV, 95% of their mean size (0.17 eV without RPBE)", "signs": "agree"}, "in_rev-vdW-DF2": {"bonded": "C to 1 Ru; O to 1 Ru (×2)", "bonds_to_the_slab_Å": {"C1–Ru(s)": [2.2], "O5–Ru(s)": [2.01], "O6–Ru(s)": [2.01]}, "own_bonds_Å": {"C1–H2": 1.09, "C1–H3": 1.09, "C1–C4": 1.45, "C4–O5": 1.32, "C4–O6": 1.32}, "bader_charge_e": -0.88, "bader_charges_e": {"C1": -0.14, "H2": 0.04, "H3": 0.04, "C4": 1.27, "O5": -1.05, "O6": -1.05}, "work_function_eV": {"clean": 4.87, "with_it": 5.12}, "d_band_centre_of_the_bonded_atoms_when_clean_eV": -1.42, "largest_move_of_a_slab_atom_Å": 0.09, "wavenumbers_cm-1": "124 143 151 355 386 394 458 567 684 703 886 915 985 1243 1260 1407 3007 3088", "poses_and_their_eV_above_it_on_the_structures_mesh": [["C to 1 Ru; O to 1 Ru (×2)", 0.0], ["C to 1 Ru; O to 2 Ru; O to 1 Ru", 0.09], ["C to 1 Ru; O to 1 Ru; O to 2 Ru", 0.1], ["C to 1 Ru; O to 1 Ru (×2)", 0.11], ["C to 1 Ru; O to 1 Ru; O to 2 Ru", 0.12]], "structure_Å": "C1 0.00 0.00 1.44; H2 0.63 -0.85 1.69; H3 0.43 0.97 1.69; C4 -1.40 -0.15 1.77; O5 -1.93 -1.35 1.93; O6 -2.17 0.90 1.93; Ru(s) -0.46 -0.05 -0.71; Ru(s) -2.48 -1.69 0.03; Ru(s) -2.79 1.12 0.02"}, "run_times": ["a search for a fragment's poses with the learned potential PET-MAD (86 atoms): 745 s on 16 vCPUs (Intel Xeon).", "relaxations with a learned potential, and not DFT (86 atoms): 24 s on one shared H100.", "rev-vdW-DF2 relaxation of a slab, 6 runs (80 to 86 atoms): 45 to 154 s each on 16 vCPUs (AMD EPYC, Intel Xeon).", "rev-vdW-DF2 single point on a slab, with a search for lower electronic states, 4 runs (80 to 86 atoms): 29 to 884 s each on 16 vCPUs (AMD EPYC, Intel Xeon).", "r²SCAN+rVV10 single point on a slab, with a search for lower electronic states, 2 runs (80 to 86 atoms): 156 to 221 s each on 16 vCPUs (AMD EPYC).", "optB88-vdW single point on a slab, with a search for lower electronic states, 2 runs (80 to 86 atoms): 54 to 83 s each on 16 vCPUs (AMD EPYC).", "RPBE single point on a slab, with a search for lower electronic states, 2 runs (80 to 86 atoms): 37 to 72 s each on 16 vCPUs (AMD EPYC, Intel Xeon).", "rev-vdW-DF2 force constants of an adsorbate by finite differences in the DFT code (86 atoms): 891 s on 16 vCPUs (AMD EPYC)."]}